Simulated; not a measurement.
{"formula": "Na2TlYI6", "space_group": "R3", "property": "electric field gradients and quadrupole couplings", "method": {"name": "r²SCAN+rVV10", "program": "dft", "known_error": "In our tests on 74 crystals, 83 quadrupole couplings of various elements lay typically 10% from the measured ones, and within 25% four times in five, though small ones can be far off."}, "notes": ["The gradients are for atoms at rest. Vzz is the tensor's principal value of largest size. A coupling is the size of eQVzz/h, for the isotope's tabulated quadrupole moment Q (Stone, IAEA, INDC(NDS)-0833, 2021). A site's number counts its element's sites in the structure's order.", "Spin–orbit coupling is left out, which can move the gradients at and beside Tl and I. In our tests it moved some heavy elements' by next to nothing, and Bi's in Bi₂Se₃ by over half.", "We haven't compared a gradient at Tl with measurement, so the known error doesn't cover it.", "The remaining notes are on the crystal's structure and ground state.", "The gap of a halide in r²SCAN+rVV10 is typically 25 to 35% too narrow, by our tests.", "With spin–orbit coupling a gap in r²SCAN+rVV10 is usually too narrow, so it needn't be nearer the real one than the gap without."], "structure": {"cell": {"a": 7.944, "c": 22.006}, "sites": [["Na", "3a", 0, 0, 0], ["Na", "3a", 0, 0, 0.486], ["Tl", "3a", 0, 0, 0.1839], ["Y", "3a", 0, 0, 0.6712], ["I", "9b", 0.002, 0.3211, 0.746], ["I", "9b", 0.0148, 0.6289, 0.2525]], "relaxed_in": "r²SCAN+rVV10", "starting_structure": "a calculated one from the Alexandria database"}, "values": {"sites": {"Na1": {"Vzz_1e21_V_per_m2": 0.066, "asymmetry": 0.0, "isotope": "23Na", "quadrupole_coupling_size_MHz": 0.167, "highest_NQR_line_MHz": 0.083}, "Na2": {"Vzz_1e21_V_per_m2": -0.056, "asymmetry": 0.0, "isotope": "23Na", "quadrupole_coupling_size_MHz": 0.14, "highest_NQR_line_MHz": 0.07}, "Tl": {"Vzz_1e21_V_per_m2": 2.24, "asymmetry": 0.0}, "Y": {"Vzz_1e21_V_per_m2": -0.24, "asymmetry": 0.0}, "I1": {"Vzz_1e21_V_per_m2": 15.7, "asymmetry": 0.68, "Vzz_axis": "towards a neighbouring Y", "isotope": "127I", "quadrupole_coupling_size_MHz": 262, "highest_NQR_line_MHz": 73.1}, "I2": {"Vzz_1e21_V_per_m2": 13.3, "asymmetry": 0.63, "Vzz_axis": "at 15° to its shortest bond (to Y)", "isotope": "127I", "quadrupole_coupling_size_MHz": 221, "highest_NQR_line_MHz": 62.2}}}, "ground_state": {"method": "r²SCAN+rVV10", "program": "dft", "energy_above_hull_meV_per_atom": 36, "magnetic_order": "none"}, "notes_on_the_results": {"notes": ["By Löwdin's projections, I1's p orbital along the axis of Vzz holds 1.74 electrons, and the two across it 1.87 each on average; I2's p orbital along the axis of Vzz holds 1.72 electrons, and the two across it 1.86 each on average. These counts move charge from anions to cations, so they compare only between sites with like neighbours, and to about 0.03 electron. In our tests an imbalance of under 0.2 electron followed the gradient poorly."]}, "run_times": {"this_property": ["r²SCAN+rVV10 single point with electric field gradients (10 atoms, 100 k-points): 49 s on 4 vCPUs (Intel Xeon).", "r²SCAN+rVV10 single point (10 atoms, 100 k-points): 72 s on 4 vCPUs (Intel Xeon).", "Together these used 8.1 vCPU-minutes."]}}